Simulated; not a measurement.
{"formula": "TlMnGaSe3", "space_group": "P2_1/m", "property": "magnetic ground state among collinear orders", "method": {"name": "r²SCAN+rVV10", "program": "dft", "known_error": "On insulators without a U in our tests, it told rightly whether a magnet has a net moment or is an antiferromagnet in 124 of 135, missed measured ordered moments by 0.4 μB on average, and gave an order to 9 of 22 that really have none. Its competing phases and elements may have used any of our builds. Put on one zero, their energies agreed within 0.13 meV per atom in nine of ten, but about one magnetic run in fifty ended in another state."}, "notes": ["The moments are spins alone, and a site's is that within a sphere whose radius is about 0.4 of its atom's shortest bond.", "The values with spin–orbit coupling rest on a further run, with no atom moved and the spins started along c. All the others leave it out.", "Without a U, the gap in r²SCAN+rVV10 of a compound with moments on an open d shell can be several times too narrow."], "caution": "Some of these results are doubtful; see the notes after them.", "structure": {"cell": {"a": 7.851, "b": 3.819, "c": 11.16, "beta": 111.44}, "sites": [["Tl", "2e", 0.0055, 0.25, 0.2156], ["Mn", "2e", 0.564, 0.25, 0.4038], ["Ga", "2e", 0.4559, 0.25, 0.8693], ["Se", "2e", 0.2379, 0.25, 0.6619], ["Se", "2e", 0.3342, 0.25, 0.0508], ["Se", "2e", 0.6848, 0.25, 0.6441]], "relaxed_in": "r²SCAN+rVV10", "starting_structure": "a calculated one from the Alexandria database"}, "values": {"magnetic_order": "antiferromagnetic", "kind_of_order_is_decided_in_this_method": true, "net_moment_μB_per_formula_unit": 0.0, "site_moments_μB": {"Mn": [4.22, -4.22]}, "with_spin_orbit": {"sizes_of_spin_moments_μB": {"Mn": 4.22}}, "without_it_on_the_same_k_points": {"sizes_of_spin_moments_μB": {"Mn": 4.22}}, "list_of_orders": [{"order": "the ground state's order (spins opposed in all of the Mn–Mn pairs at 3.50 Å, all at 6.41 Å and all at 8.80 Å)", "energy_meV_per_magnetic_atom": -69}, {"order": "spins opposed in all of the Mn–Mn pairs at 3.50 Å, none at 6.41 Å and all at 8.80 Å", "energy_meV_per_magnetic_atom": -67}, {"order": "spins opposed in all of the Mn–Mn pairs at 3.50 Å, none at 6.41 Å and none at 8.80 Å", "energy_meV_per_magnetic_atom": -67}, {"order": "spins opposed in all of the Mn–Mn pairs at 3.50 Å, all at 6.41 Å and none at 8.80 Å", "energy_meV_per_magnetic_atom": -67}, {"order": "parallel spins", "energy_meV_per_magnetic_atom": 0}]}, "ground_state": {"method": "r²SCAN+rVV10", "program": "dft", "energy_above_hull_meV_per_atom": 86}, "notes_on_the_results": {"notes": ["By their coarse meshes of k-points, the list's energies can be several meV off.", "Spins are opposed in all of the Mn–Mn pairs at 3.29 Å and in none at 3.82 Å. The spins form alternating (1 0 −2) layers, 2.7 Å apart.", "This is the lowest state found from nine collinear starts. The list's distances and energies, per Mn, are from rougher runs with fewer k-points, on the structure relaxed from parallel spins. With the two compared states relaxed and with the full k-points, this state lies 87 meV per Mn below parallel spins. The list leaves out further states, from −33 up."]}}